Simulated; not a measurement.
{"formula": "CuAlTeS", "space_group": "Cc", "property": "doping limits", "method": {"name": "r²SCAN supercells of the charged native defects, at one k-point, corrected for their size, and set against HSE06's band edges", "program": "VASP 6.6.1, with our DFT code for the band edges and the permittivity, and pydefect 0.10.1 for the correction", "known_error": "Where two crystals' limits differed by 0.75 eV or more, the one with the lower value had reached the higher measured carrier density in 26 of 26 p-type pairs, mostly against three oxides, and 36 of 47 n-type ones, and in wide gaps the limits can be too hopeful by 0.7 eV or more."}, "notes": ["The limits are from vacancies of Cu, Al, Te and S; interstitial Cu, Al, Te and S; the antisites S on Cu, S on Al, Te on Cu, Te on Al, Cu on S, Cu on Te, Al on S, Al on Te, Al on Cu and Cu on Al. Net charges are in brackets, with any spin. With its electrons paired, each is taken at its usual charges, or, if it has none, at growing charges of both signs, up to one that is too great for it, and beyond 4 only as far as its ions' full charges lead. Unpaired electrons are tried where one of those states has a level for them. A listed state needn't be the defect's stable one anywhere in the gap, and at a high charge may include carriers that the host traps beside it. The supercell has 48 atoms, and its images lie 10.5 Å apart. There, at one mean-value k-point, away from Γ, VASP relaxed 98 defect structures with PBEsol, and then, with r²SCAN, each defect's best at each charge that it held. A relaxation stops, often at its first step in the second functional, once it is predicted to gain under 4 meV more in the first or 8 meV in the second, and that gain is counted. One that runs out of steps may have up to 50 meV left. The size correction (after Kumagai and Oba) uses a static permittivity of 9.3 to 9.8 by axis.", "A limit is the Fermi level at which the first of these native defects costs nothing, and says nothing of whether a dopant dissolves or is shallow.", "The remaining notes are on the crystal's structure and ground state.", "r²SCAN puts Cu's and Ag's filled d levels too high, so such a compound's gap is typically 0.6 to 1.1 eV too narrow, and can close."], "structure": {"cell": {"a": 8.003, "b": 8.001, "c": 6.83, "beta": 124.73}, "sites": [["Cu", "4a", 0, 0.1511, 0], ["Al", "4a", 0.0449, 0.3941, 0.4986], ["Te", "4a", 0.148, 0.121, 0.7497], ["S", "4a", 0.15, 0.3788, 0.249]], "relaxed_in": "r²SCAN", "starting_structure": "a calculated one from the Open Quantum Materials Database"}, "values": {"host_band_gap_eV": 2.48, "p_type_limit_above_valence_band_eV": -0.05, "n_type_limit_below_conduction_band_eV": 1.37, "growth_for_these_limits": "the best for each doping"}, "ground_state": {"method": "r²SCAN", "program": "our DFT code", "energy_above_hull_meV_per_atom": 45, "magnetic_order": "none"}, "notes_on_the_results": {"notes": ["Aligned by the mean electrostatic potential, HSE06's valence-band top lies 0.63 eV below r²SCAN's, and its conduction-band bottom 0.02 eV above r²SCAN's, whose gap is 1.83 eV with the supercell's settings. These values leave out spin–orbit coupling, which narrows the ground state's gap by 0.02 eV. HSE06 can make a gap this wide too narrow, and both limits too hopeful. In our tests the limits were up to 0.7 eV too hopeful in main-group oxides and nitrides, and the gaps fell shortest in salts, while those of titanates and a tantalate were about right. The chemical potentials are bounded by the crystal's competing phases, calculated in our DFT code with r²SCAN at 0 K. Any lower form of its own formula is ignored. These energies put the crystal 45 meV per atom above its competing phases of other formulas, so it is taken as level with them, which narrows the chemical potentials' range or fixes them.", "p-type limit: −0.05 eV, counted from the valence-band top into the gap, and so inside the band. Only with the Fermi level there would Al on Cu (2+) cost nothing. In a gap this wide, the error in that edge leaves it open whether p-type doping is hindered. This is with chemical potentials, counted from the elements at 0 K, of −0.18 eV for Cu, −1.52 eV for Al, 0.00 eV for Te and −1.09 eV for S, in equilibrium with elemental Te, solid CuAlS₂ from the Materials Project, solid CuAlTe₂ from the Materials Project and solid CuTe from our own calculations. The limit depends on how stable solid CuTe really is, for which only a predicted structure was used.", "In that growth, with the Fermi level at the valence-band top, the formation energies, in the order in which the donors would pin it, are 0.10 eV for Al on Cu (2+), 0.62 eV for interstitial Cu (+), 2.37 eV for interstitial Al (3+), 1.58 eV for the Te vacancy (2+), 1.77 eV for Te on Cu (2+, spin 1/2), 2.06 eV for the S vacancy (2+), 2.37 eV for interstitial Al (2+, spin 1/2), 1.47 eV for Te on Al (+), 1.54 eV for Al on Cu (+, spin 1/2), 4.83 eV for Al on S (3+), 1.73 eV for Te on Cu (+), 4.01 eV for Al on S (2+, spin 1/2), 2.13 eV for Cu on S (+), 6.74 eV for Al on Te (3+), 4.54 eV for Al on Te (2+, spin 1/2), 2.56 eV for Cu on Te (+), 2.81 eV for the Te vacancy (+, spin 1/2), 3.00 eV for S on Al (+, spin 1), 3.26 eV for the S vacancy (+, spin 1/2), 3.60 eV for Al on S (+), 3.66 eV for S on Cu (+) and 4.03 eV for Al on Te (+). Where a defect costs more at a greater charge, by these energies it never takes that charge with the Fermi level in the gap. Al on Cu (2+) has 2 S at 2.32 Å and 2 Te at 2.58 Å, where Cu had 2 S at 2.31 Å and 2 Te at 2.59 Å.", "n-type limit: 1.37 eV, counted from the conduction-band bottom into the gap. With the Fermi level there, the Cu vacancy (−) costs nothing. This is with chemical potentials, counted from the elements at 0 K, of 0.00 eV for Cu, −1.33 eV for Al, −0.18 eV for Te and −1.27 eV for S, in equilibrium with elemental Cu, solid CuAlS₂ from the Materials Project, solid CuAlTe₂ from the Materials Project and solid CuTe from our own calculations.", "In that growth, with the Fermi level at the conduction-band bottom, the formation energies, in the order in which the acceptors would pin it, are −1.37 eV for the Cu vacancy (−), −2.10 eV for Cu on Al (2−), −0.99 eV for Cu on Al (−, spin 1/2), −1.94 eV for the Al vacancy (3−), −1.19 eV for the Al vacancy (2−, spin 1/2), 0.60 eV for the S vacancy (2−), 0.96 eV for Cu on Te (3−), 1.44 eV for Cu on Te (4−, spin 1/2), 1.02 eV for interstitial S (2−), 1.81 eV for the Te vacancy (3−, spin 1/2), 1.43 eV for the Te vacancy (2−), 2.38 eV for Cu on S (3−), 2.40 eV for interstitial Te (3−, spin 1/2), 2.50 eV for Al on Te (3−), 3.35 eV for Cu on S (4−, spin 1/2), 1.70 eV for Cu on Te (2−, spin 1/2), 1.88 eV for Cu on S (2−, spin 1/2), 4.28 eV for Al on S (4−, spin 1/2), 1.08 eV for the S vacancy (−, spin 1/2), 3.40 eV for Al on S (3−), 2.28 eV for interstitial Te (2−), 2.64 eV for Al on Te (2−, spin 1/2), 1.46 eV for the Te vacancy (−, spin 1/2), 1.56 eV for Cu on S (−), 3.20 eV for Al on S (2−, spin 1/2), 1.78 eV for interstitial S (−, spin 1/2), 2.19 eV for Cu on Te (−), 3.08 eV for interstitial Te (−, spin 1/2), 3.44 eV for Al on S (−) and 3.46 eV for Al on Te (−). Where a defect costs more at a greater charge, by these energies it never takes that charge with the Fermi level in the gap. For a lower form of Cu on S (3−) there is only a rough estimate from PBEsol, by which it would pin the Fermi level later. Around the Cu vacancy (−), its 2 nearest S (at first 2.31 Å away) move about 0.05 Å outwards, and its 2 nearest Te (at first 2.59 Å away) move about 0.15 Å inwards.", "S on Cu (3+), S on Cu (2+), S on Al (3+), S on Al (2+), Te on Cu (3+), Te on Al (3+), Te on Al (2+), Cu on S (3+), Cu on S (2+), Cu on Te (3+), Cu on Te (2+), Al on S (5+), Al on S (4+), Al on Te (5+) and Al on Te (4+) are left out, since each doesn't hold that charge here, and takes electrons from the valence band or from distant atoms. Whether a defect holds a charge was tested only in PBEsol or r²SCAN, so a state that is left out might be held with the Fermi level between r²SCAN's band edge and HSE06's. The p-type limit lies beyond r²SCAN's own band edge, so such a state could pin the Fermi level sooner. A hole or an electron in a wide orbital that is made of a band's own states is taken to move with that band's edge from r²SCAN to HSE06. The formation energies above include that change, which is 1.25 eV for S on Cu (+), 1.25 eV for Al on S (3+), 0.63 eV for Al on S (2+, spin 1/2), 2.51 eV for Al on Te (3+) and 0.63 eV for Al on Te (2+, spin 1/2)."]}, "run_times": {"this_property": ["Our DFT code, r²SCAN single point (8 atoms, 60 k-points): 6 s on 4 vCPUs (AMD EPYC 9R45).", "Our DFT code, HSE06 single point with band energies (8 atoms, 60 k-points, bands at 2 k-points): 96 s on 16 vCPUs (Intel Xeon).", "Our DFT code, r²SCAN single point with band energies (8 atoms, 5×5×5 k-mesh, bands at 4 k-points): 8 s on 4 vCPUs (AMD EPYC 9R45).", "Our DFT code, r²SCAN DFPT Γ-point phonons, permittivity and Born charges with their ground state (8 atoms, 80 k-points, 288-point k-mesh for the density and further k-points of its own for the field's response): 86 s on 16 vCPUs (AMD EPYC).", "pydefect, finite-size charge corrections, 153 runs: 2 to 3 s each on 4 vCPUs, summing to 5.4 min.", "Its runs, timed or not, include those on the perfect crystal, and any on an element, but not those behind its hull of competing phases."]}}